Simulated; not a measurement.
{"formula": "CuMoTeO6", "space_group": "P2_12_12", "property": "phonon spectrum", "method": {"name": "harmonic phonons by finite displacements in r²SCAN+rVV10", "program": "The DFT code for the forces and phonopy 4.13 for the dynamical matrices, with our own scripts for the force constants, their interpolation and the sums", "known_error": "In our tests of r²SCAN on magnetic insulators, mostly with a U, the highest optical frequency at Γ, without any longitudinal shift, was typically 1% from the measured one and at worst 35% (17 crystals), and the entropy, which lacks the spins' part, up to 22% too low (4). Those tests had phonopy's usual interpolation, and not this one, which hasn't been tested against measurement. It's least sure for the softest sound waves, which it can make too stiff or too soft, and so for the displacements, above all in layers, chains or molecules."}, "notes": ["The force constants are from frozen waves at 8 distinct wavevectors, on a superlattice that is at least 9 Å across.", "The LO–TO splitting is from Born charges and ε∞ found by perturbation theory with PBEsol+U, on the crystal as relaxed in PBEsol+U, with a U of 7 eV on Cu and 4.38 eV on Mo, so the longitudinal modes and the highest frequency are less sure than the rest.", "The optical frequencies at Γ are without the shift of the longitudinal modes.", "The sums over the modes are given whether or not the crystal survives to each temperature, and leave out anharmonicity, thermal expansion and the spins' part.", "An instability between the calculated wavevectors could be missed, as could a weak one to a uniform strain.", "The Debye temperature is that of a Debye spectrum with the same mean frequency, and can lie far from the usual one, which rests on the sound waves.", "Wavevectors q are in the reciprocal axes of the conventional cell.", "The values leave out spin–orbit coupling.", "The remaining notes are on the crystal's structure and ground state.", "r²SCAN binds monovalent Cu in oxides too weakly against divalent Cu and the metal, by about 0.1 eV for each Cu atom in our test against measurement. So it makes Cu₂O unstable against CuO and Cu, though the real one is stable.", "Without a U, the gap in r²SCAN+rVV10 of a compound with moments on an open d shell can be several times too narrow.", "r²SCAN+rVV10 can choose the wrong magnetic order, or give one to a crystal that really has none."], "caution": "Some of these results are doubtful; see the notes after them.", "values": {"has_imaginary_modes": false, "highest_frequency_cm-1": 981, "optical_frequencies_at_gamma_cm-1": [50, 51, 79, 107, 120, 124, 132, 137, 142, 148, 148, 150, 165, 174, 178, 198, 217, 228, 229, 240, 253, 257, 275, 285, 290, 295, 329, 330, 347, 352, 359, 363, 384, 389, 407, 408, 451, 484, 497, 593, 629, 650, 667, 678, 724, 755, 765, 901, 918, 964, 977], "highest_longitudinal_frequency_at_gamma_cm-1": 979, "frequencies_at_zone_boundary_cm-1": {"q = (0, 0, 1/2)": [29, 33, 41, 44, 53, 54, 104, 117, 124, 125, 140, 143, 145, 149, 164, 165, 168, 185, 195, 215, 231, 243, 245, 251, 255, 267, 291, 293, 296, 323, 338, 345, 352, 360, 366, 383, 399, 404, 408, 450, 487, 495, 594, 629, 650, 678, 725, 733, 759, 763, 901, 918, 977, 981], "q = (1/2, 1/2, 1/2)": [51, 51, 96, 96, 98, 98, 114, 114, 114, 114, 133, 133, 149, 149, 172, 172, 182, 182, 219, 219, 222, 222, 244, 244, 275, 275, 285, 285, 322, 322, 356, 356, 374, 374, 391, 391, 409, 409, 422, 422, 455, 455, 629, 629, 664, 664, 716, 716, 773, 773, 920, 920, 966, 966], "q = (1/2, 1/2, 0)": [59, 59, 96, 96, 99, 99, 114, 114, 120, 120, 133, 133, 144, 144, 168, 168, 181, 181, 218, 218, 222, 222, 242, 242, 272, 272, 290, 290, 324, 324, 354, 354, 370, 370, 391, 391, 414, 414, 423, 423, 457, 457, 629, 629, 660, 660, 715, 715, 775, 775, 920, 920, 966, 966], "q = (0, 1/2, 0)": [67, 67, 78, 78, 96, 96, 115, 115, 132, 132, 134, 134, 161, 161, 182, 182, 196, 196, 211, 211, 223, 223, 229, 229, 273, 273, 294, 294, 323, 323, 346, 346, 374, 374, 392, 392, 414, 414, 431, 431, 469, 469, 625, 625, 680, 680, 713, 713, 751, 751, 940, 940, 966, 966], "q = (1/2, 0, 0)": [70, 70, 85, 85, 108, 108, 115, 115, 124, 124, 138, 138, 158, 158, 181, 181, 190, 190, 201, 201, 230, 230, 244, 244, 269, 269, 302, 302, 316, 316, 333, 333, 344, 344, 374, 374, 390, 390, 438, 438, 484, 484, 629, 629, 690, 690, 716, 716, 767, 767, 925, 925, 966, 966], "q = (0, 1/2, 1/2)": [74, 74, 84, 84, 92, 92, 110, 110, 123, 123, 142, 142, 157, 157, 183, 183, 206, 206, 209, 209, 220, 220, 229, 229, 271, 271, 296, 296, 322, 322, 345, 345, 373, 373, 393, 393, 418, 418, 434, 434, 463, 463, 624, 624, 679, 679, 720, 720, 747, 747, 936, 936, 968, 968], "q = (1/2, 0, 1/2)": [76, 76, 88, 88, 102, 102, 115, 115, 126, 126, 132, 132, 156, 156, 182, 182, 190, 190, 208, 208, 221, 221, 251, 251, 266, 266, 308, 308, 318, 318, 325, 325, 346, 346, 370, 370, 394, 394, 436, 436, 484, 484, 629, 629, 698, 698, 715, 715, 762, 762, 923, 923, 967, 967]}, "dispersion_cm-1": {"(ζ, 0, 0)": {"ζ = 0": [0, 0, 0, 50, 52, 79, 111, 120, 128, 132, 137, 142, 148, 148, 150, 165, 174, 196, 198, 217, 228, 229, 246, 257, 275, 285, 285, 290, 295, 329, 330, 352, 359, 363, 364, 384, 389, 407, 408, 461, 484, 497, 593, 638, 667, 678, 724, 755, 764, 765, 901, 937, 964, 977], "ζ = 1/4*": [40, 49, 65, 86, 91, 100, 106, 111, 125, 129, 138, 138, 147, 162, 163, 177, 180, 195, 206, 216, 218, 232, 242, 256, 269, 275, 281, 295, 310, 335, 335, 342, 349, 350, 371, 380, 388, 400, 416, 455, 483, 491, 621, 633, 653, 700, 718, 734, 764, 770, 909, 935, 963, 973], "ζ = 1/2": [70, 70, 85, 85, 108, 108, 115, 115, 124, 124, 138, 138, 158, 158, 181, 181, 190, 190, 201, 201, 230, 230, 244, 244, 269, 269, 302, 302, 316, 316, 333, 333, 344, 344, 374, 374, 390, 390, 438, 438, 484, 484, 629, 629, 690, 690, 716, 716, 767, 767, 925, 925, 966, 966]}, "(0, ζ, 0)": {"ζ = 0": [0, 0, 0, 51, 54, 79, 107, 120, 124, 132, 137, 148, 148, 148, 150, 165, 178, 182, 203, 217, 228, 240, 253, 257, 257, 285, 290, 295, 306, 330, 337, 347, 352, 363, 378, 384, 389, 408, 451, 474, 484, 497, 607, 629, 650, 667, 717, 724, 755, 765, 918, 942, 964, 977], "ζ = 1/4*": [32, 46, 64, 72, 81, 92, 106, 118, 125, 130, 136, 141, 158, 160, 164, 174, 184, 195, 204, 222, 224, 241, 243, 244, 258, 269, 279, 313, 321, 325, 342, 351, 365, 369, 379, 379, 401, 403, 446, 461, 476, 481, 615, 632, 654, 684, 703, 734, 744, 761, 927, 943, 962, 974], "ζ = 1/2": [67, 67, 78, 78, 96, 96, 115, 115, 132, 132, 134, 134, 161, 161, 182, 182, 196, 196, 211, 211, 223, 223, 229, 229, 273, 273, 294, 294, 323, 323, 346, 346, 374, 374, 392, 392, 414, 414, 431, 431, 469, 469, 625, 625, 680, 680, 713, 713, 751, 751, 940, 940, 966, 966]}, "(0, 0, ζ)": {"ζ = 0": [0, 0, 0, 50, 51, 79, 107, 120, 124, 132, 137, 142, 148, 148, 155, 165, 174, 178, 198, 217, 229, 230, 240, 253, 258, 275, 290, 295, 300, 329, 330, 347, 354, 359, 363, 389, 389, 407, 409, 451, 484, 497, 593, 629, 650, 678, 724, 735, 755, 766, 901, 918, 977, 979], "ζ = 1/4*": [18, 20, 36, 46, 48, 67, 106, 120, 122, 128, 139, 143, 145, 153, 156, 165, 172, 183, 195, 215, 230, 235, 243, 254, 255, 272, 291, 293, 298, 326, 333, 349, 350, 360, 365, 385, 395, 407, 407, 450, 485, 496, 593, 629, 650, 678, 724, 734, 757, 765, 901, 918, 977, 980], "ζ = 1/2": [29, 33, 41, 44, 53, 54, 104, 117, 124, 125, 140, 143, 145, 149, 164, 165, 168, 185, 195, 215, 231, 243, 245, 251, 255, 267, 291, 293, 296, 323, 338, 345, 352, 360, 366, 383, 399, 404, 408, 450, 487, 495, 594, 629, 650, 678, 725, 733, 759, 763, 901, 918, 977, 981]}}, "density_of_states": {"bin_width_cm-1": 50, "percent_of_modes": [1, 9, 13, 10, 10, 7, 8, 9, 5, 4, 0, 0, 4, 4, 4, 3, 0, 0, 4, 4]}, "mean_frequency_cm-1": 361, "mean_frequency_by_element_cm-1": {"Cu": 198, "Mo": 279, "Te": 177, "O": 433}, "debye_temperature_of_the_mean_frequency_K": 693, "widest_gap_cm-1": 125, "branch_groups": [{"branches": 42, "range_cm-1": [0, 497], "kinetic_energy_percent": {"O": 61, "Cu": 14, "Te": 14, "Mo": 12}}, {"branches": 2, "range_cm-1": [593, 638], "kinetic_energy_percent": {"O": 84, "Mo": 11}}, {"branches": 6, "range_cm-1": [649, 776], "kinetic_energy_percent": {"O": 91}}, {"branches": 2, "range_cm-1": [901, 943], "kinetic_energy_percent": {"O": 82, "Mo": 18}}, {"branches": 2, "range_cm-1": [962, 981], "kinetic_energy_percent": {"O": 91}}], "zero_point_energy_meV_per_atom": 67.2, "vibrational_free_energy_meV_per_atom": {"50 K": 67, "100 K": 65, "200 K": 54, "298 K": 36, "600 K": -56, "1000 K": -233}, "vibrational_entropy_J_per_K_mol_atoms": {"50 K": 1.8, "100 K": 6.0, "200 K": 14.5, "298 K": 21.4, "600 K": 36.2, "1000 K": 48.3}, "isochoric_heat_capacity_J_per_K_mol_atoms": {"50 K": 3.7, "100 K": 9.0, "200 K": 15.5, "298 K": 19.0, "600 K": 22.9, "1000 K": 24.1}, "isochoric_specific_heat_at_298_K_J_per_g_K": 0.446, "mean_on_site_force_constant_N_per_m": {"Cu": 183, "Mo": 866, "Te": 381, "O": 237}, "rms_displacement_along_one_axis_at_298_K_Å": {"Cu": 0.084, "Mo": 0.085, "Te": 0.076, "O": 0.105}, "rms_displacement_along_one_axis_at_0_K_Å": {"Cu": 0.042, "Mo": 0.037, "Te": 0.033, "O": 0.061}, "rms_displacement_by_axis_at_298_K_Å": {"Cu": {"a": 0.08, "b": 0.089, "c": 0.084}, "Mo": {"a": 0.074, "b": 0.095, "c": 0.084}, "Te": {"a": 0.075, "b": 0.075, "c": 0.077}, "O": {"a": 0.103, "b": 0.1, "c": 0.112}}}, "structure": {"cell": {"a": 4.898, "b": 5.393, "c": 8.705}, "sites": [["Cu", "2a", 0, 0, 0.0295], ["Mo", "2b", 0, 0.5, 0.6969], ["Te", "2b", 0, 0.5, 0.2479], ["O", "4c", 0.1412, 0.2858, 0.5762], ["O", "4c", 0.2147, 0.1632, 0.2017], ["O", "4c", 0.2502, 0.1563, 0.8874]], "relaxed_in": "r²SCAN+rVV10", "starting_structure": "a calculated one from the Open Quantum Materials Database"}, "ground_state": {"method": "r²SCAN+rVV10", "program": "dft", "energy_above_hull_meV_per_atom": 25, "magnetic_order": "ferromagnetic", "kind_of_order_is_decided_in_this_method": false}, "notes_on_the_results": {"notes": ["For the interpolation, each force constant, apart from the dipoles' part, which is summed by Ewald's method, is shared among its pair's periodic images, with weights that fall as the seventh power of their distance, and the shares are then adjusted to meet Born and Huang's conditions of rotational invariance and zero stress. That leaves the modes at the superlattice's own wavevectors as they were calculated.", "The zone's boundary is listed only where a wave doubles the cell. The softest mode there has 37% of its kinetic energy on Te, 23% on Mo, 22% on O and 18% on Cu, and moves the atoms mostly along b.", "The displacements are rough, since they rest on long waves that slide layers, chains or molecules past one another.", "The forces are those of its calculated ferromagnetic order at 0 K.", "The dispersion's lines are in the reciprocal axes of the conventional cell, and run from Γ up to the wave that doubles the primitive cell. A point with * is interpolated, which is least sure for the lowest branches, and can make a real mode imaginary, or an imaginary one real. At ζ = 0 the longitudinal modes have their shift for that direction. On a superlattice under 10 Å across, a low mode with * can be off by half or more, as one was in our test of HfVGe.", "The remaining notes are on the crystal's structure and ground state.", "The magnetic order is undecided, since the lowest states are too close to rank with confidence."]}, "run_times": {"this_property": ["r²SCAN+rVV10 single point, 130 runs (spin-polarised): from 33 s (18 atoms, 256 k-points) to 3.2 min (36 atoms, 128 k-points) on 16 vCPUs, summing to 3.7 h.", "PBEsol+U single point, 4 runs (18 atoms, spin-polarised): from 11 s (24 k-points, light settings) to 17 s (48 k-points) on 4 vCPUs (AMD EPYC), summing to 60 s.", "PBEsol+U search for the lowest filling of the orbitals, 2 runs (18 atoms, 18 k-points, spin-polarised, light settings): 15 to 44 s each on 4 vCPUs (AMD EPYC).", "PBEsol+U relaxation, 2 runs (18 atoms, spin-polarised): 21 s (180 k-points, 2 steps) and 31 s (48 k-points, 9 steps) on 16 vCPUs.", "PBEsol+U single point with band energies, 3 runs (18 atoms, 180 k-points, spin-polarised): from 17 s (bands at 10 k-points) to 28 s (bands at 72 k-points) on 16 vCPUs (AMD EPYC), summing to 67 s.", "PBEsol+U DFPT permittivity and Born charges with their ground state (18 atoms, 72 k-points, further k-points of its own for the field's response, spin-polarised): 68 s on 16 vCPUs (AMD EPYC).", "phonopy, phonon spectrum and thermal properties from given force constants (18 atoms): 5 s on 4 vCPUs (AMD EPYC).", "phonopy, phonon spectrum and thermal properties from given force constants (18 atoms): 30 s on 1 vCPU (Intel Xeon).", "phonopy, phonon density of states from given force constants (18 atoms): 8 s on 1 vCPU (Intel Xeon).", "phonopy, phonon dispersion from given force constants (18 atoms): 1 s on 1 vCPU (Intel Xeon).", "Together these used 60 vCPU-hours."]}}